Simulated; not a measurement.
{"formula": "SrGe(AsO4)2", "space_group": "C2/m", "property": "band gap under pressure", "method": {"name": "r²SCAN, from cells of slightly less and more volume with the shape and atoms relaxed, at 0 K", "program": "dft", "known_error": "In our tests of r²SCAN on nine mostly stiff crystals without moments, the gap's dE/d ln V was on average 1.0 eV from the measured one and its dE/dP 7 meV per GPa, though a soft crystal's error per GPa can be many times that."}, "notes": ["The remaining notes are on the crystal's structure and ground state.", "The gap in r²SCAN is typically 20 to 30% too narrow, by our tests."], "values": {"gap_slope_with_pressure_meV_per_GPa": 56.0, "gap_slope_with_log_volume_eV": -3.61, "least_direct_gap_slope_with_log_volume_eV": -2.63, "hydrostatic_bulk_modulus_GPa": 64.4}, "structure": {"cell": {"a": 7.983, "b": 5.335, "c": 7.415, "beta": 93.96}, "sites": [["Sr", "2a", 0, 0, 0], ["Ge", "2c", 0, 0, 0.5], ["As", "4i", 0.3691, 0, 0.7053], ["O", "4i", 0.2308, 0, 0.5237], ["O", "4i", 0.3062, 0, 0.913], ["O", "8j", 0.006, 0.2411, 0.3112]], "relaxed_in": "r²SCAN", "starting_structure": "a calculated one, made by putting other elements into a structure from the Materials Project or the Crystallography Open Database and relaxing it with the learned potential PET-OMat"}, "ground_state": {"method": "r²SCAN", "program": "dft", "energy_above_hull_meV_per_atom": 28, "band_gap_eV": 3.74, "magnetic_order": "none"}, "notes_on_the_results": {"notes": ["With 2% less and more volume (steps of 0.02 in ln V), and the shape and atoms relaxed, the pressure changes by +1.34 and −1.24 GPa, which is a bulk modulus of 64.4 GPa. Each 1% of volume changes a by 0.46%, b by 0.09% and c by 0.42%, and the angles too.", "The r²SCAN gap changes by +71 meV when squeezed and by −73 meV when stretched, so dE/d ln V is −3.61 eV and dE/dP is 56.0 meV per GPa.", "The least direct gap changes by +51 meV when squeezed and by −54 meV when stretched, so its dE/d ln V is −2.63 eV and its dE/dP is 40.8 meV per GPa."]}, "run_times": {"this_property": ["r²SCAN relaxation in a fixed cell, 7 runs (12 atoms, 256 k-points): from 8 s to 17 s (both of those: 5 steps) on 16 vCPUs (AMD EPYC), summing to 85 s.", "r²SCAN single point with band energies, 3 runs (12 atoms, 63 k-points, bands at 42 k-points): 10 to 12 s each on 4 vCPUs (AMD EPYC), summing to 33 s.", "Together these used 25 vCPU-minutes."]}}